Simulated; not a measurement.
{"formula": "Ba3Te2Se", "space_group": "P-3m1", "property": "lattice thermal conductivity", "of": {"temperature_K": 300}, "method": {"name": "the phonons' Boltzmann equation with three-phonon, four-phonon and isotope scattering, and wave-like tunnelling between branches, on forces from r²SCAN+rVV10", "program": "The DFT code, phono3py 4.13 and FourPhonon 1.3, with our own scripts for the force constants", "known_error": "In our test of r²SCAN near 300 K on 44 crystals that are bonded in three dimensions, it lay typically 13% above single crystals' measured values and 50% above polycrystals', and one in ten was off by a factor of 2."}, "notes": ["Te and Se are ordered here on sites with like surroundings, over which a real sample may mix them at random. The conductivity is the ordered model's. Scattering by disorder is left out, so the disordered alloy's may be several times lower, above all where it mixes unlike masses.", "The conductivity is a mean over directions, for the perfect lattice as it is at 0 K, whether or not that survives to this temperature.", "The force constants were fitted to the forces in 124 randomly displaced supercells, with Born charges found by perturbation theory with r²SCAN.", "The strongest bonds set the cubic forces' share, which says little of a loosely held atom.", "The carriers' medians are weighted by the heat that each mode carries, and that of the free path needn't be the product of the other two. These medians follow whichever modes still carry the heat, so more scattering can raise them.", "Branches are counted from the lowest at each wavevector.", "The phonons' mesh has 2,023 wavevectors, and a listed mode's share of the heat is that of all its equivalent wavevectors together. The modes nearest Γ also stand for the longer waves that the mesh misses, so their shares, and those of the lowest frequencies, depend on the mesh. The four-phonon rates are sampled at random, so the lifetime and share of a mode that is scattered mostly that way can be far off.", "Tunnelling between branches is in the conductivity, and is left out of the shares of the heat and of the medians.", "An element's sites are numbered in the order in which the structure lists them.", "Wavevectors q are in the reciprocal axes of the conventional cell.", "The values leave out spin–orbit coupling.", "The remaining notes are on the crystal's structure and ground state.", "The gap in r²SCAN+rVV10 is typically 20 to 30% too narrow, by our tests.", "With spin–orbit coupling a gap in r²SCAN+rVV10 is usually too narrow, so it needn't be nearer the real one than the gap without."], "structure": {"cell": {"a": 4.859, "c": 11.935}, "sites": [["Ba", "1a", 0, 0, 0], ["Ba", "2d", "1/3", "2/3", 0.3464], ["Te", "2d", "1/3", "2/3", 0.8269], ["Se", "1b", 0, 0, 0.5]], "relaxed_in": "r²SCAN+rVV10", "starting_structure": "a calculated one from the Open Quantum Materials Database"}, "values": {"conductivity_W_per_m_K": 5.1, "conductivity_by_axis_W_per_m_K": {"a": 4.9, "b": 4.9, "c": 5.6}, "isotopically_pure_conductivity_W_per_m_K": 5.2, "conductivity_in_100_nm_grains_W_per_m_K": 3.7, "conductivity_by_axis_within_one_100_nm_grain_W_per_m_K": {"a": 3.6, "b": 3.6, "c": 3.8}, "frequency_below_which_heat_is_carried_in_100_nm_grains_cm-1": {"50%": 55, "90%": 88}, "percent_of_heat_by_the_lowest_three_branches_in_100_nm_grains": 46, "lattice_thermal_diffusivity_mm2_per_s": 5.1, "isochoric_heat_capacity_MJ_per_m3_K": 1.0, "heat_carriers": {"median_free_path_nm": 28, "median_speed_km_per_s": 1.6, "median_lifetime_ps": 15, "percent_of_heat_capacity_that_carries_half_the_heat": 6.8}, "frequency_below_which_heat_is_carried_cm-1": {"50%": 50, "90%": 85}, "percent_of_heat_by_frequency_cm-1": {"0 to 10": 4, "10 to 20": 9, "20 to 30": 11, "30 to 40": 13, "40 to 50": 13, "50 to 60": 16, "60 to 70": 12, "70 to 80": 8, "80 to 90": 7, "90 to 100": 2, "over 100": 5}, "percent_of_heat_by_branch": {"1": 22, "2": 18, "3": 15, "4": 9, "5": 9, "6": 7, "7 to 18": 21}, "modes_that_carry_the_most_heat": [{"branch": 1, "at": "q = (1/17, 0, 1/7)", "equivalent_wavevectors": 6, "frequency_cm-1": 10, "speed_km_per_s": 1.6, "lifetime_ps": 380, "percent_of_heat": 1.5}, {"branch": 2, "at": "q = (1/17, 0, 1/7)", "equivalent_wavevectors": 6, "frequency_cm-1": 10, "speed_km_per_s": 1.6, "lifetime_ps": 320, "percent_of_heat": 1.4}, {"branch": 3, "at": "q = (0, 0, 1/7)", "equivalent_wavevectors": 2, "frequency_cm-1": 13, "speed_km_per_s": 3.2, "lifetime_ps": 200, "percent_of_heat": 1.2}, {"branch": 1, "at": "q = (1/17, 1/17, 0)", "equivalent_wavevectors": 6, "frequency_cm-1": 13, "speed_km_per_s": 1.6, "lifetime_ps": 310, "percent_of_heat": 1.1}, {"branch": 3, "at": "q = (1/17, 0, 0)", "equivalent_wavevectors": 6, "frequency_cm-1": 16, "speed_km_per_s": 3.8, "lifetime_ps": 34, "percent_of_heat": 0.9}, {"branch": 3, "at": "q = (0, 1/17, 1/7)", "equivalent_wavevectors": 6, "frequency_cm-1": 21, "speed_km_per_s": 3.3, "lifetime_ps": 45, "percent_of_heat": 0.8}, {"branch": 1, "at": "q = (2/17, 1/17, 1/7)", "equivalent_wavevectors": 12, "frequency_cm-1": 20, "speed_km_per_s": 1.5, "lifetime_ps": 140, "percent_of_heat": 0.8}, {"branch": 2, "at": "q = (1/17, 0, 0)", "equivalent_wavevectors": 6, "frequency_cm-1": 10, "speed_km_per_s": 2.6, "lifetime_ps": 54, "percent_of_heat": 0.7}], "heat_capacity_weighted_anharmonic_linewidth_percent_of_frequency": 0.96, "cubic_forces_at_classical_thermal_displacements_percent_of_harmonic": 20, "four_phonon_percent_of_heat_carrying_phonons_scattering": 15, "tunnelling_percent_of_conductivity": 2}, "ground_state": {"method": "r²SCAN+rVV10", "program": "dft", "energy_above_hull_meV_per_atom": 11, "magnetic_order": "none"}, "notes_on_the_results": {"notes": ["The conductivity would be 26% higher without four-phonon scattering, and 5% lower in the relaxation-time approximation.", "Our own correction for the longest sound waves, which phono3py's mesh samples poorly, gives 4% of the conductivity.", "The grains' walls are taken to scatter every phonon. The conductivity in grains includes 0.11 W/(m K) of tunnelling, which was calculated again with the walls' scattering added to the modes' widths. The values by axis within one grain include tunnelling.", "By the fitted force constants, the lowest optical mode at Γ is 57 cm⁻¹, moving the atoms mostly perpendicular to c, with 64% of its kinetic energy on Ba (64% on Ba2) and 36% on Te; and the lowest mode of the waves that double the cell, at A, is 31 cm⁻¹, moving the atoms mostly perpendicular to c, with 54% of its kinetic energy on Ba (36% on Ba1 and 19% on Ba2) and 46% on Te. Under 40 cm⁻¹ the fit can be off by tens of cm⁻¹, and can hide a weak instability. A mode can be low because its atoms are heavy, so these shares needn't show which atom is held most loosely.", "A separate calculation of its harmonic spectrum, by frozen waves, found no imaginary mode at its own wavevectors."]}, "run_times": {"this_property": ["Drawing of randomly displaced supercells: 1 s on 4 vCPUs (Intel Xeon).", "r²SCAN+rVV10 single point, 112 runs: from 8 s (18 atoms, 18 k-points) to 16 s (30 atoms, 2×2×2 k-mesh) on 16 vCPUs, summing to 20 min.", "r²SCAN+rVV10 single point, 16 runs (18 atoms, 2×2×2 k-mesh): 14 to 19 s each on 4 vCPUs (AMD EPYC), summing to 4.2 min.", "r²SCAN DFPT permittivity and Born charges with their ground state (6 atoms, 72 k-points, further k-points of its own for the field's response): 33 s on 4 vCPUs (AMD EPYC).", "phono3py and FourPhonon, phonon Boltzmann transport with three-phonon scattering and randomly sampled four-phonon processes, after a fit of force constants to given forces (6 atoms, 2,023 three-phonon q-points): 3.2 min on 16 vCPUs (Intel Xeon).", "Together these used 6.6 vCPU-hours."]}}